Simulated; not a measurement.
{"formula": "C32H28F6N8O4Zn", "space_group": "P-1", "property": "Bader charges", "method": {"name": "r²SCAN+rVV10, with Bader's analysis of the density", "program": "our DFT code", "known_error": "In our tests on over 100 crystals, our DFT code's and VASP's mean charges of an element differed by 0.01 e in the median, and by about 0.3 e at most, in perchlorates, where our DFT code's match a calculation with all the electrons."}, "notes": ["Sites are numbered by element in the order of the structure's list, and are given only where an element's atoms differ by 0.05 e or more.", "A Bader charge is not an oxidation state: in a salt it's usually smaller, and in an alloy it also counts how the atoms share the space.", "Our own script averages the atoms' charges, and gives any maximum of the density on a bond between two like atoms of a non-metal or metalloid to those atoms.", "The remaining notes are on the crystal's structure and ground state.", "The gap in r²SCAN+rVV10 is typically 20 to 30% too narrow, by our tests."], "structure": {"cell": {"a": 8.549, "b": 9.189, "c": 11.257, "alpha": 83.12, "beta": 69.02, "gamma": 68.01}, "sites": [["Zn", "1a", 0, 0, 0], ["C", "2i", 0.0108, 0.3094, 0.3957], ["C", "2i", 0.018, 0.184, 0.2063], ["C", "2i", 0.0958, 0.6302, 0.0623], ["C", "2i", 0.1036, 0.9067, 0.608], ["C", "2i", 0.1063, 0.9844, 0.703], ["C", "2i", 0.1611, 0.5715, 0.5238], ["C", "2i", 0.2204, 0.5133, 0.103], ["C", "2i", 0.2278, 0.5923, 0.3933], ["C", "2i", 0.2574, 0.4424, 0.58], ["C", "2i", 0.2694, 0.7339, 0.0894], ["C", "2i", 0.3583, 0.0917, 0.8795], ["C", "2i", 0.3898, 0.4853, 0.3182], ["C", "2i", 0.4188, 0.3354, 0.5053], ["C", "2i", 0.4676, 0.5081, 0.1774], ["C", "2i", 0.4843, 0.3565, 0.3749], ["C", "2i", 0.4674, 0.9915, 0.2329], ["O", "2i", 0.2606, 0.0107, 0.9149], ["O", "2i", 0.3383, 0.2202, 0.9177], ["N", "2i", 0.0232, 0.8004, 0.6673], ["N", "2i", 0.0306, 0.9262, 0.8184], ["N", "2i", 0.1283, 0.7673, 0.0537], ["N", "2i", 0.3292, 0.5814, 0.12], ["H", "2i", -0.0159, 0.6263, 0.0408], ["H", "2i", 0.0897, 0.3663, 0.3213], ["H", "2i", 0.0926, 0.2423, 0.4532], ["H", "2i", 0.0885, 0.2484, 0.1352], ["H", "2i", 0.1535, 0.914, 0.5058], ["H", "2i", 0.1597, 0.0755, 0.6963], ["H", "2i", 0.1518, 0.6929, 0.35], ["H", "2i", 0.2058, 0.4259, 0.682], ["H", "2i", 0.2498, 0.3889, 0.1131], ["H", "2i", 0.3329, 0.814, 0.0929], ["H", "2i", 0.3913, 0.7288, 0.6836], ["H", "2i", 0.444, 0.6053, 0.8694], ["H", "2i", 0.4936, 0.2346, 0.5482], ["H", "2i", 0.4539, 0.4159, 0.8416], ["F", "2i", 0.3475, 0.9185, 0.2678], ["F", "2i", 0.3829, 0.1398, 0.2031], ["F", "2i", 0.4954, 0.999, 0.662]], "relaxed_in": "r²SCAN+rVV10", "starting_structure": "a measured one from the Crystallography Open Database"}, "values": {"mean_charges_e": {"Zn": 1.39, "C": 0.49, "O": -1.27, "N": -1.32, "H": 0.09, "F": -0.69}, "charges_of_unlike_sites_e": {"C1": 0.36, "C2": 1.08, "C3": 0.43, "C4": 0.34, "C5": 0.45, "C6": -0.02, "C7": 0.35, "C8": -0.05, "C9": -0.04, "C10": 1.06, "C11": 1.88, "C12": -0.03, "C13": -0.02, "C14": 0.34, "C15": -0.03, "C16": 1.81, "H1": 0.11, "H2": 0.07, "H3": 0.05, "H4": 0.13, "H5": 0.11, "H6": 0.1, "H7": 0.05, "H8": 0.05, "H9": 0.12, "H10": 0.16, "H11": 0.07, "H12": 0.07, "H13": 0.06, "H14": 0.12}, "mean_basin_volumes_Å3": {"Zn": 9.0, "C": 9.5, "O": 17.7, "N": 11.9, "H": 6.3, "F": 15.1}}, "ground_state": {"method": "r²SCAN+rVV10", "program": "our DFT code", "energy_above_hull_meV_per_atom": 280, "magnetic_order": "none"}, "notes_on_the_results": {"notes": ["The basins leave out 2% of the cell, where the density is under 0.001 electrons per bohr³."]}, "run_times": {"this_property": ["Our DFT code, r²SCAN+rVV10 single point with Bader charges (79 atoms, 60 k-points): 57 s on 16 vCPUs (AMD EPYC)."]}}